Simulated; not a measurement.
{"formula": "CoNiPt", "space_group": "I4mm", "property": "relaxed structure and formation energy", "method": {"name": "r²SCAN", "program": "dft", "known_error": "On magnetic metals in our tests, it missed measured formation enthalpies by 0.08 eV per atom and volumes by 2% on average. Its competing phases and elements may have used any of our builds. Put on one zero, their energies agreed within 0.13 meV per atom in nine of ten, but about one magnetic run in fifty ended in another state."}, "notes": ["A learned potential took the relaxation's first steps, and DFT finished it. No distortion of lower symmetry was looked for, except any that an order of spins or orbitals brings, so the crystal may be unstable against one.", "The values with spin–orbit coupling rest on a further run, with no atom moved and the spins started along c. All the others leave it out.", "The hull is built from a list of measured and predicted phases of these elements, in the same method. Most of those were relaxed by a learned potential and then loosely by DFT, which in a few left the potential's cell as it was.", "In our tests the cohesive energies of 22 transition metals missed by 0.4 eV per atom on average, and a compound carries its elements' errors in proportion.", "The states at the Fermi level are averaged over about 0.1 eV.", "The formation energy is relative to ferromagnetic fcc Co (lower in r²SCAN than its usual form), ferromagnetic fcc Ni and fcc Pt.", "r²SCAN puts the magnetic metals Cr, Fe and Co too low in energy beside many of their compounds, so one that has been made can seem unstable, most of all where that element is among its competing phases. In our tests, the formation energies of CoSb, Co₂P, Zr₂Co, HfCo₂, FeGe, FeSi and Cr₃Si lay about 0.1 to 0.2 eV per atom above measured ones, but those of Pt's alloys with Cr or Fe (CrPt₃, FePt, FePt₃ and Fe₃Pt) lay about as far below.", "r²SCAN can give a metal moments that are too large, or that the real one lacks, and can choose the wrong order."], "structure": {"cell": {"a": 2.64, "c": 10.698}, "sites": [["Co", "2a", 0, 0, 0], ["Ni", "2a", 0, 0, 0.3486], ["Pt", "2a", 0, 0, 0.673]], "relaxed_in": "r²SCAN", "before_relaxation": {"source": "a calculated one from the Alexandria database", "space_group": "I4mm", "cell": {"a": 2.668, "c": 10.715}, "sites": [["Co", "2a", 0, 0, 0], ["Ni", "2a", 0, 0, 0.35], ["Pt", "2a", 0, 0, 0.6724]]}}, "values": {"formation_energy_eV_per_atom": -0.063, "energy_above_hull_meV_per_atom": 59, "cohesive_energy_eV_per_atom": 5.08, "band_gap_eV": 0.0, "states_at_fermi_level_per_eV_per_atom": 0.74, "unenhanced_sommerfeld_coefficient_mJ_per_K2_per_mol_of_atoms": 1.76, "density_g_per_cm3": 13.93, "volume_Å3_per_atom": 12.42, "magnetic_order": "ferromagnetic", "kind_of_order_is_decided_in_this_method": true, "net_moment_μB_per_formula_unit": 3.09, "formation_energy_with_spin_orbit_eV_per_atom": -0.057, "band_gap_with_spin_orbit_eV": 0.0, "states_at_fermi_level_with_spin_orbit_per_eV_per_atom": 0.78, "dimensions_of_bonding": 3, "is_polar": true, "nearest_neighbours_Å": {"Co–Ni": 2.47, "Co–Pt": 2.63}, "neighbours": {"Co": "4 Ni at 2.47 Å, 4 Pt at 2.63 Å and 4 Co at 2.64 Å [cuboctahedron]", "Ni": "4 Co at 2.47 Å, 4 Ni at 2.64 Å and 4 Pt at 2.65 Å [cuboctahedron]", "Pt": "4 Co at 2.63 Å, 4 Pt at 2.64 Å and 4 Ni at 2.65 Å [cuboctahedron]"}, "lowest_mixture_of_other_formulas": [{"formula": "Co2NiPt", "space_group": "Cmcm", "share_of_atoms": 0.667, "formation_energy_eV_per_atom": -0.117, "structure_is_from": "our own calculations"}, {"formula": "NiPt", "space_group": "P4/mmm", "share_of_atoms": 0.333, "formation_energy_eV_per_atom": -0.132, "structure_is_from": "the Materials Project"}], "energy_above_that_mixture_meV_per_atom": 59}, "notes_on_the_results": {"notes": ["Another structure of this formula, one from Alexandria in space group Imm2, lies 34 meV per atom below the crystal. That structure has a formation energy of −0.097 eV per atom and 12.4 Å³ per atom, and is listed with 3 atoms in its primitive cell. On its own mesh of k-points, that structure's gap is zero in r²SCAN."]}, "run_times": {"relaxation_and_ground_state": ["The learned potential PET-OMat, first guess at the structure, which DFT may not use (3 atoms): 8 s on 4 vCPUs (Intel Xeon).", "r²SCAN single point, 14 runs: from 8 s (3 atoms, 243 k-points, spin-polarised) to 89 s (12 atoms, 288 k-points, spin-polarised, light settings) on 4 vCPUs (Intel Xeon), summing to 8.1 min.", "r²SCAN single point (12 atoms, 400 k-points, spin-polarised, light settings): 32 s on 16 vCPUs (Intel Xeon).", "r²SCAN relaxation, 2 runs (spin-polarised): 40 s (3 atoms, 1,125 k-points, 7 steps) and 40 s (6 atoms, 484 k-points, 6 steps) on 4 vCPUs (Intel Xeon).", "r²SCAN relaxation, 3 runs (spin-polarised, 6 steps): from 10 s (6 atoms, 480 k-points) to 37 s (3 atoms, 6,561 k-points) on 16 vCPUs, summing to 65 s.", "r²SCAN single point (6 atoms, 576 k-points, spin-polarised, light settings): 95 s on 4 vCPUs (Intel Xeon).", "r²SCAN single point with band energies (3 atoms, 6,561 k-points, bands at 460 k-points, spin-polarised): 12 s on 16 vCPUs (AMD EPYC).", "r²SCAN single point with density of states (3 atoms, 3,888 k-points, spin-polarised): 62 s on 4 vCPUs (Intel Xeon).", "r²SCAN+SOC single point with density of states (3 atoms, 3,888 k-points): 67 s on 16 vCPUs (Intel Xeon).", "Together these used 95 vCPU-minutes."]}}